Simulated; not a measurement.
{"property": "core-level binding energies and their shifts (XPS)", "surface": "α-cristobalite SiO₂(101) with 4.9 single silanols per nm²", "species": "SiMe3(NEt2) ((diethylamino)trimethylsilane), adsorbed whole. No atom of it is within bonding distance of the surface. It accepts 1 hydrogen bond.", "structure_from": "r²SCAN+rVV10 in our DFT code relaxed it, after a search with a learned potential. It's the lowest structure found in which the adsorbate stays whole, and its reactions, which may lead lower, weren't searched for. In that functional it lies at -1.02 eV from the clean slab and the free adsorbate.", "series": ["Core levels after adsorption of trimethylsilyl compounds, Me3SiX, on α-cristobalite SiO₂(101) with 4.9 single silanols per nm², changing the group X", "Core levels after adsorption of SiMe3(NEt2) on hydroxylated crystalline oxides, changing the oxide", "Core levels after adsorption of SiMe3(NEt2) on the metals, nitrides and oxides that meet in selective deposition, changing the surface"], "slab": "The slab was cut from the bulk crystal, with two sheets of tetrahedra. Its lowest layers are held at the bulk's places, and their cut bonds are capped with H. Its top was annealed with the learned potential PET-MAD-S 1.6, and r²SCAN+rVV10 then chose among several forms. Here its cell has 64 O, 33 Si, 35 H, 7 C and N in all, on 1.63 nm², which makes 0.61 of the added species per nm².", "definition": "A binding energy is the energy that takes one electron out of that atom's core shell, with the other electrons relaxed and the nuclei held, as in the main line of an X-ray photoelectron spectrum (XPS). It counts from the clean face's vacuum level, with the substrate's own lines held where they are on the clean face, as spectra are aligned in practice. A measured spectrum counts from the sample's Fermi level, and so lies several eV lower, so it's the distances between the lines here, the substrate's included, that compare with one. A shift is this line less the other, so that a positive one is a higher binding energy. Its initial-state part is the change in the depth of the shell's Kohn–Sham level without a hole, and its final-state part is the rest, which is negative where the hole is better screened. Satellites, multiplets and vibrations are left out.", "method": "Plane-wave PAW DFT in VASP 6.6.1, in r²SCAN, HSE06 and PBEsol, all on that one structure, with a cutoff of 450 eV, real-space projectors, Gaussian smearing of 0.05 eV, the Γ point, and the Coulomb kernel cut off across the vacuum. The PAW files are O, Si_GW, H, C and N_GW. Each energy is the difference of two self-consistent total energies, with and without the hole (ΔSCF). The hole is spherical and has no spin, and the rest of the core is frozen. The runs have no spin. The electron leaves the slab. Our own classical correction turns the thin slab, with a hole in every cell, into a thick solid with one hole. It treats the hole as a charge in a layered dielectric (after Komsa and Pasquarello, Phys. Rev. Lett. 110, 095505, 2013), whose permittivity is the slab's own answer to a field in r²SCAN. With a hole the bands' fillings are held, with few or no empty bands, so VASP's warnings of too few bands and of their order are expected. The energy is minimised until a step gains under 3 meV, or for at most 16 steps (twice, if those still gain over 30), in PBEsol from the ground state's orbitals, and then in each other functional from the last one's. That aims at the state which grows out of the ground state, though where the hole pulls an empty level down, electrons can drift into it. Charges are Bader's, from critic2, and count the hole's own. They're only a rough guide to a shift, since a hole makes its atom's basin swell, and the border between two atoms of one element moves easily. So a species' gain of Bader electrons overstates what the hole draws from the slab, most of all where its atom is bonded to the surface. A bond here is a distance within about 0.4 Å of the sum of two covalent radii.", "scale": "The calculation gives only differences, so each functional is made to match one measured line of each element, which no shift depends on: Si 2p3/2 at 107.1 eV in SiH4 gas (our estimate from the 107.3 eV that Ozaki et al., 2016 give for Si 2p, which we take for the doublet's centre); N 1s at 405.52 eV in NH3 gas (as given by Jana and Herbert, 2023); C 1s at 290.84 eV in CH4 gas (as given by Wang and Chong, 2025); O 1s at 539.9 eV in H2O gas (as given by Ozaki et al., 2016).", "known_errors": "Our lab check was on OH, water and small molecules on oxides, half of them on TiO₂. r²SCAN missed 14 measured shifts between two lines of one element in one sample by 0.30 eV on average, or 11% of their mean size (HSE06 by 0.31 eV and PBEsol by 0.29 eV), and by 1.1 at most, and had the right sign in 14 of the 14 of 0.2 eV or more. It missed 4 distances between lines of unlike elements by 0.34 eV on average, or 0.16% (HSE06 by 0.26 eV and PBEsol by 0.53 eV), and by 0.5 at most. That met our own marks. It had no case like this one, with such a species on this sort of substrate, so these values' errors may be larger. On the molecules by which we chose the PAW files, r²SCAN's shifts differed on average from those of all-electron PySCF, whose whole core relaxes, by 0.18 eV for Si (7%; 6 molecules; 0.11 eV in the final-state part alone), 0.04 eV for N (1%; 8 molecules; 0.02 eV in the final-state part alone), 0.05 eV for C (1%; 10 molecules; 0.03 eV in the final-state part alone) and 0.03 eV for O (2%; 8 molecules; 0.05 eV in the final-state part alone). In tests on a few insulators and semiconductors, a line moved by 0.03 eV on average and 0.16 at most with the holes twice as far apart, at the same coverage (21 holes, in PBEsol); by 0.03 eV on average and 0.10 at most with a thicker slab (9 holes, in PBEsol); by 0.01 eV on average and 0.08 at most with a finer k-mesh (15 holes, in PBEsol); by 0.03 eV on average and 0.13 at most with a cutoff of 600 eV and exact projectors (9 holes, in r²SCAN). Between our thin slabs of one compound, the distance of the substrate's own lines from each other varies by up to about 0.4 eV (0.7 in SrTiO₃). No shift of a surface species from a free molecule was checked against measurements, and such a one also has the error of the face's vacuum level. The lines are for this coverage, and include the field of the species in the other cells. In three PBEsol tests outside metals, a quarter of the coverage moved a line by 0.14 to 0.37 eV, or 14 to 27% of the species' change to the vacuum level. A line also depends on its structure: bonds 0.02 Å shorter moved one molecule's Hf 4f by 0.22 eV.", "substrate": {"about": "Its own lines are of a hole on one atom near the clean slab's middle, which is only 4 Å under its outermost atoms, moved by their initial-state shifts to the mean of that element's atoms there.", "binding_energy_eV": {"Si 2p3/2": {"r²SCAN": 108.64, "HSE06": 108.69, "PBEsol": 108.4}, "O 1s": {"r²SCAN": 537.97, "HSE06": 537.95, "PBEsol": 537.94}}, "electronic_permittivity_in_the_slab's_middle_in_r²SCAN": 2.2, "change_of_the_vacuum_level_from_the_clean_face's_in_r²SCAN_eV": -0.48}, "lines": [{"line": "Si 2p3/2", "atom": "Si1", "which_is": "Si in SiMe3(NEt2) (which has no bond to the surface), bonded to N and 3 C", "atoms_like_it_with_itself": 1, "bond_lengths_ang": {"N": [1.78], "C": [1.86, 1.87, 1.87]}, "height_over_the_clean_face's_outermost_heavy_atom_ang": 2.2, "binding_energy_eV": {"r²SCAN": 105.95, "HSE06": 105.97, "PBEsol": 105.91}, "shifts": [{"from": "the substrate's own line", "eV": {"r²SCAN": -2.7, "HSE06": -2.72, "PBEsol": -2.49}, "initial-state_part_in_r²SCAN_eV": -2.17, "final-state_part_in_r²SCAN_eV": -0.53}, {"from": "free SiMe3(NEt2)'s Si bonded to N and 3 C", "eV": {"r²SCAN": 0.19, "HSE06": 0.18, "PBEsol": 0.15}, "initial-state_part_in_r²SCAN_eV": 0.82, "final-state_part_in_r²SCAN_eV": -0.63}], "in_r²SCAN": {"bader_charge_without_and_with_the_hole_e": [2.85, 2.06], "species'_gain_of_bader_electrons_with_the_hole": 0.07, "correction_for_the_hole's_images_already_included_eV": 2.29}}, {"line": "N 1s", "atom": "N2", "which_is": "N in SiMe3(NEt2) (which has no bond to the surface), bonded to 2 C and Si", "atoms_like_it_with_itself": 1, "bond_lengths_ang": {"C": [1.48, 1.48], "Si": [1.78]}, "hydrogen_bonds": ["accepted from O, 1.61 Å from the H"], "height_over_the_clean_face's_outermost_heavy_atom_ang": 2.0, "binding_energy_eV": {"r²SCAN": 403.97, "HSE06": 404.02, "PBEsol": 404.11}, "shifts": [{"from": "free SiMe3(NEt2)'s N bonded to 2 C and Si", "eV": {"r²SCAN": 0.59, "HSE06": 0.59, "PBEsol": 0.56}, "initial-state_part_in_r²SCAN_eV": 1.32, "final-state_part_in_r²SCAN_eV": -0.73}], "in_r²SCAN": {"bader_charge_without_and_with_the_hole_e": [-1.5, -1.32], "species'_gain_of_bader_electrons_with_the_hole": 0.11, "correction_for_the_hole's_images_already_included_eV": 2.29}}, {"line": "C 1s", "atom": "C3", "which_is": "C in SiMe3(NEt2) (which has no bond to the surface), bonded to 3 H and Si", "atoms_like_it_with_itself": 3, "bond_lengths_ang": {"H": [1.09, 1.09, 1.09], "Si": [1.87]}, "height_over_the_clean_face's_outermost_heavy_atom_ang": 1.7, "binding_energy_eV": {"r²SCAN": 289.48, "HSE06": 289.5, "PBEsol": 289.49}, "shifts": [{"from": "free SiMe3(NEt2)'s C bonded to 3 H and Si", "eV": {"r²SCAN": -0.09, "HSE06": -0.09, "PBEsol": -0.15}, "initial-state_part_in_r²SCAN_eV": 0.57, "final-state_part_in_r²SCAN_eV": -0.66}], "in_r²SCAN": {"bader_charge_without_and_with_the_hole_e": [-0.69, -1.42], "species'_gain_of_bader_electrons_with_the_hole": 0.05, "range_of_the_like_atoms'_initial-state_shifts_from_this_one_eV": [-0.01, 0.12], "correction_for_the_hole's_images_already_included_eV": 2.25}}, {"line": "C 1s", "atom": "C4", "which_is": "C in SiMe3(NEt2) (which has no bond to the surface), bonded to 2 H, N and C", "atoms_like_it_with_itself": 2, "bond_lengths_ang": {"H": [1.09, 1.09], "N": [1.48], "C": [1.52]}, "height_over_the_clean_face's_outermost_heavy_atom_ang": 1.7, "binding_energy_eV": {"r²SCAN": 291.08, "HSE06": 291.11, "PBEsol": 291.05}, "shifts": [{"from": "free SiMe3(NEt2)'s C bonded to 2 H, N and C", "eV": {"r²SCAN": -0.04, "HSE06": -0.04, "PBEsol": -0.09}, "initial-state_part_in_r²SCAN_eV": 0.66, "final-state_part_in_r²SCAN_eV": -0.7}], "in_r²SCAN": {"bader_charge_without_and_with_the_hole_e": [0.36, -0.76], "species'_gain_of_bader_electrons_with_the_hole": 0.06, "range_of_the_like_atoms'_initial-state_shifts_from_this_one_eV": [0.0, 0.09], "correction_for_the_hole's_images_already_included_eV": 2.27}}, {"line": "C 1s", "atom": "C5", "which_is": "C in SiMe3(NEt2) (which has no bond to the surface), bonded to 3 H and C", "atoms_like_it_with_itself": 2, "bond_lengths_ang": {"H": [1.09, 1.09, 1.09], "C": [1.52]}, "height_over_the_clean_face's_outermost_heavy_atom_ang": 2.6, "binding_energy_eV": {"r²SCAN": 290.2, "HSE06": 290.21, "PBEsol": 290.19}, "shifts": [{"from": "free SiMe3(NEt2)'s C bonded to 3 H and C", "eV": {"r²SCAN": -0.02, "HSE06": -0.03, "PBEsol": -0.07}, "initial-state_part_in_r²SCAN_eV": 0.53, "final-state_part_in_r²SCAN_eV": -0.55}], "in_r²SCAN": {"bader_charge_without_and_with_the_hole_e": [0.02, -1.09], "species'_gain_of_bader_electrons_with_the_hole": 0.05, "range_of_the_like_atoms'_initial-state_shifts_from_this_one_eV": [0.0, 0.18], "correction_for_the_hole's_images_already_included_eV": 2.32}}], "agreement_of_the_functionals": {"shifts_whose_sign_they_agree_on": 3, "shifts_whose_sign_they_disagree_on": 0, "other_shifts_within_0.1_eV_of_zero_in_one_or_more": 3, "their_mean_span": "0.07 eV, or 12% of the shifts' mean size"}, "clean_face's_top_atoms'_binding_energies_in_r²SCAN_eV": ["Si bonded to 4 O, 1.4 Å deep: 108.74", "Si bonded to 4 O, 1.8 Å deep: 108.64", "Si bonded to 4 O, 2.3 Å deep: 108.73", "Si bonded to 4 O, 2.9 Å deep: 108.63"], "structure": {"about": "In Å, with z along the outward normal. The atoms with lines are numbered, and the rest of the species and the slab's nearest atoms follow.", "cell_ang": [[12.857, 0.0, 0.0], [-2.052, 12.692, 0.0], [0.0, 0.0, 23.0]], "atoms": ["Si1 0.00 0.00 0.00", "N2 1.73 0.34 -0.21", "C3 -0.92 1.53 -0.54", "C4 2.65 -0.78 -0.48", "C5 3.59 1.93 0.40", "C -0.43 -0.36 1.78", "H -0.17 0.47 2.44", "H 0.07 -1.26 2.16", "H -1.50 -0.53 1.87", "H -0.78 2.37 0.15", "H -0.61 1.85 -1.53", "H -2.00 1.32 -0.59", "C -0.43 -1.46 -1.07", "H -0.17 -1.28 -2.12", "H -1.51 -1.61 -1.03", "H 0.05 -2.38 -0.74", "C 2.25 1.33 0.77", "C 2.99 -1.66 0.72", "H 3.83 2.74 1.09", "H 4.40 1.21 0.45", "H 3.58 2.34 -0.61", "H 2.31 0.87 1.77", "H 1.50 2.12 0.84", "H 2.19 -1.39 -1.26", "H 3.57 -0.38 -0.91", "H 3.48 -1.09 1.51", "H 2.10 -2.13 1.14", "H 3.67 -2.45 0.41", "H 1.80 1.07 -1.65", "H 5.42 0.63 -2.16", "H -3.58 -2.57 -2.16", "O -3.81 -1.63 -2.21", "O 1.91 1.54 -2.57", "O -1.05 2.47 -4.08", "O 5.62 1.58 -2.15", "H 1.87 3.73 -2.19", "O 0.28 0.27 -4.32", "H -0.70 4.52 -2.19", "O 1.50 -3.04 -3.51", "O -1.08 -3.20 -3.97", "O -0.08 -4.79 -2.19", "O 2.63 -0.66 -3.98", "O -2.22 0.13 -3.52", "O 5.76 -1.74 -2.51", "O -1.60 4.57 -2.53", "Si -1.18 0.91 -4.49", "Si 0.25 -4.06 -3.61", "Si 2.54 -2.20 -4.44", "Si -3.48 -0.87 -3.62", "Si 1.80 0.74 -3.96", "Si -1.85 3.87 -3.98", "O 1.62 4.67 -2.21"]}, "run_times": ["the ground state of a slab in VASP, in PBEsol and then r²SCAN and then HSE06, with its answer to a field (140 atoms): 1,608 s on 16 vCPUs (AMD EPYC).", "a core hole of a slab in VASP, in PBEsol and then r²SCAN and then HSE06, 5 runs (140 atoms): 679 to 987 s each on 16 vCPUs (AMD EPYC, Intel Xeon)."]}